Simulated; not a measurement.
{"formula": "K2NaSbSe4", "space_group": "I-42m", "property": "Mössbauer parameters", "of": {"nucleus": "121Sb"}, "method": {"name": "r²SCAN+rVV10", "program": "dft", "known_error": "In our tests its isomer shifts missed 16 measured ones by 0.5 mm/s on average, and its quadrupole couplings missed 83 measured ones of various elements, three of them Sb's, by 10% in the median."}, "notes": ["The parameters are for atoms at rest. Velocities are for the γ ray of 37.13 keV. The coupling is eQVzz, for the ground level's tabulated quadrupole moment Q of −543 mb (Stone, IAEA, INDC(NDS)-0833, 2021).", "The isomer shift is against InSb, from the density at the nucleus by a straight line that is fitted to the measured shifts of 16 sites. In our tests that line put InSb itself at +0.47 mm/s, and not at zero. How well it ranks similar crystals hasn't been tested.", "Spin–orbit coupling is left out, which can move the gradients at and beside Sb. In our tests it moved some heavy elements' by next to nothing, and Bi's in Bi₂Se₃ by over half.", "The remaining notes are on the crystal's structure and ground state.", "The gap in r²SCAN+rVV10 is typically 20 to 30% too narrow, by our tests."], "structure": {"cell": {"a": 7.982, "c": 7.302}, "sites": [["K", "4c", 0, 0.5, 0], ["Na", "2a", 0, 0, 0], ["Sb", "2b", 0, 0, 0.5], ["Se", "8i", 0.1773, 0.1773, 0.2946]], "relaxed_in": "r²SCAN+rVV10", "starting_structure": "a guess, made by putting other elements into another crystal's structure, and relaxing or resizing it with learned potentials"}, "values": {"sites": {"Sb": {"isomer_shift_mm_per_s": 1.57, "quadrupole_coupling_mm_per_s": 0.25, "Vzz_1e21_V_per_m2": -0.58, "asymmetry": 0, "Vzz_axis": "along c"}}}, "ground_state": {"method": "r²SCAN+rVV10", "program": "dft", "energy_above_hull_meV_per_atom": 0, "magnetic_order": "none"}, "notes_on_the_results": {"notes": ["By Löwdin's projections, Sb's valence shell holds 1.43 s and 2.65 p electrons, of which the p orbital along the axis of Vzz holds 0.88 electrons, and the two across it 0.88 each on average. These counts move charge from anions to cations, so they compare only between sites with like neighbours, and to about 0.03 electron. In our tests an imbalance of under 0.2 electron followed the gradient poorly. In a few test crystals an s electron was worth about −19 mm/s of shift, and a p electron +1."]}, "run_times": {"this_property": ["r²SCAN+rVV10 single point with electric field gradients (8 atoms, 192 k-points): 25 s on 4 vCPUs (Intel Xeon).", "r²SCAN+rVV10 single point (8 atoms, 192 k-points): 35 s on 4 vCPUs (Intel Xeon).", "Together these used 4.0 vCPU-minutes."]}}